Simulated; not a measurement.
{"formula": "ScTaO4", "space_group": "P2/c", "property": "core-level shift in X-ray photoemission", "of": {"line": "Sc 2p", "reference": "scandium, in space group 194"}, "method": {"name": "r²SCAN without spin–orbit coupling, with a core electron taken out of one atom in a supercell of 48 atoms, and the valence electrons relaxed (ΔSCF). Our own script subtracts the reference crystal's result", "program": "VASP 6.6.1, with our DFT code and pydefect 0.10.1 for a charged supercell's images", "known_error": "In our tests on 16 lines of oxides with a gap, 11 shifts were 0.4 to 1.5 eV above the measured ones, by 1.1 on average, and the others, which were Ti's and those of the narrow-gap Bi₂O₂Se, were up to 0.8 below them."}, "notes": ["The hole leaves the supercell charged. The screening part includes a correction of +0.54 eV for its periodic images, with the electrons' permittivity of 4.5 to 4.9 that our DFT code gives in r²SCAN.", "Counted from the valence band's top, as the known error's measurements of such crystals are too, a shift tells as much of that top as of the atom's charge. Counted from the Fermi level, as most spectra are, the line would lie higher by up to that top's real distance from the conduction band. The top is r²SCAN's, whose error differs between kinds of state, so a small shift between two crystals with unlike tops may be the functional's.", "A positive shift is a higher binding energy than the reference's. The initial-state part is from the level's depth in the ground state, and the screening part is positive where the hole is screened less well than in the reference. Satellites, vibrations and surfaces are left out.", "The level's depth is from the crystal's own cell, and the screening part from two runs of the supercell with the same settings, with the hole and without. There the hole's atom is a species of its own, and the others may have softer PAW files.", "The reference was calculated at its measured structure.", "The remaining notes are on the crystal's structure and ground state.", "In a wide-gap oxide of Ti, V, Nb, Ta, Mo or W, the gap in r²SCAN is typically 0 to 15% below the measured edge of absorption, by our tests."], "caution": "The crystal's structure or ground state is in some doubt; see the notes after the results.", "structure": {"cell": {"a": 4.806, "b": 5.69, "c": 5.111, "beta": 91.41}, "sites": [["Sc", "2e", 0, 0.177, 0.25], ["Ta", "2f", 0.5, 0.6777, 0.25], ["O", "4g", 0.2358, 0.1159, 0.5944], ["O", "4g", 0.2824, 0.3932, 0.0646]], "relaxed_in": "r²SCAN", "starting_structure": "a calculated one from the Materials Project"}, "values": {"binding_energy_from_the_valence_band_top_eV": 398.71, "binding_energy_shift_eV": 0.41, "initial_state_part_eV": -2.23, "screening_part_eV": 2.64, "counted_from": "the valence band's top", "reference_counted_from": "the Fermi level"}, "ground_state": {"method": "r²SCAN", "program": "our DFT code", "energy_above_hull_meV_per_atom": 0, "magnetic_order": "none"}, "notes_on_the_results": {"notes": ["The remaining notes are on the crystal's structure and ground state.", "Learned potentials relaxed some other structures of this formula and put them higher, and DFT didn't calculate them, so one may still be lower."]}, "run_times": {"this_property": ["Our DFT code, r²SCAN DFPT permittivity and Born charges with their ground state (12 atoms, 72 k-points, further k-points of its own for the field's response): 8 s on 16 vCPUs (AMD EPYC).", "pydefect, image-charge correction: 1 s on 4 vCPUs (AMD EPYC).", "Its runs, timed or not, include those on its reference."]}}